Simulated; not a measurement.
{"formula": "Zn3WN4", "space_group": "Pmn2_1", "property": "Seebeck coefficient against doping and temperature", "of": {"carriers": "holes"}, "method": {"name": "Boltzmann equation at a constant relaxation time, on HSE06's bands with spin–orbit coupling, as our own script fitted them to its levels and r²SCAN's", "program": "The DFT code and BoltzTraP2 26.3.1"}, "notes": ["BoltzTraP2 interpolated the bands from 203 k-points that symmetry leaves distinct, and misses further points near the edges by about 1 meV.", "Each mass is that of one parabolic band with as many holes and the same conductivity or Seebeck coefficient.", "The values without an axis are for grains of all orientations side by side.", "While one sign of carrier conducts, the coefficient depends on how the relaxation time changes with energy, and not on its length. The second set of values has scattering in proportion to the density of states, which in doped crystals missed measurements by more, nearly always falling short, and sometimes had the wrong sign.", "Doping only moves the Fermi level in the static crystal's bands, which is crude at 10²¹ per cm³. Phonon drag and polarons are left out, and whether the crystal can be so doped or so heated isn't calculated.", "The remaining notes are on the crystal's structure and ground state.", "The gap in r²SCAN is typically 20 to 30% too narrow, by our tests."], "caution": "Some of these results are doubtful; see the notes after them.", "structure": {"cell": {"a": 6.514, "b": 5.634, "c": 5.309}, "sites": [["Zn", "2a", 0, 0.1676, 0], ["Zn", "4b", 0.2487, 0.3324, 0.4993], ["W", "2a", 0, 0.83, 0.5], ["N", "2a", 0, 0.1433, 0.6163], ["N", "2a", 0, 0.8292, 0.1498], ["N", "4b", 0.2366, 0.6735, 0.6159]], "relaxed_in": "r²SCAN", "starting_structure": "a calculated one from the Materials Project"}, "values": {"net_doping_per_cm3": [1e+18, 1e+19, 1e+20, 1e+21], "seebeck_coefficient_microvolt_per_K": {"300 K": [523, 327, 149, 73], "600 K": [642, 444, 257, 122], "900 K": [725, 527, 334, 168]}, "seebeck_coefficient_with_scattering_by_density_of_states_microvolt_per_K": {"300 K": [463, 268, 95, -8], "600 K": [556, 358, 168, 18], "900 K": [624, 426, 231, 60]}, "seebeck_coefficient_by_axis_microvolt_per_K": {"a": {"300 K": [513, 317, 138, 101], "600 K": [646, 449, 265, 146], "900 K": [739, 541, 349, 183]}, "b": {"300 K": [528, 332, 154, 55], "600 K": [636, 438, 248, 97], "900 K": [705, 507, 313, 140]}, "c": {"300 K": [526, 330, 152, 70], "600 K": [646, 449, 261, 129], "900 K": [736, 538, 345, 182]}}, "conductivity_over_relaxation_time_1e18_per_ohm_m_s": {"300 K": [0.021, 0.21, 2.0, 15], "600 K": [0.017, 0.17, 1.6, 12], "900 K": [0.013, 0.13, 1.2, 9.7]}, "conductivity_over_relaxation_time_by_axis_1e18_per_ohm_m_s": {"a": {"300 K": [0.02, 0.2, 1.8, 13], "600 K": [0.015, 0.15, 1.5, 12], "900 K": [0.012, 0.12, 1.2, 9.8]}, "b": {"300 K": [0.025, 0.25, 2.5, 18], "600 K": [0.021, 0.21, 2.0, 14], "900 K": [0.014, 0.14, 1.4, 10]}, "c": {"300 K": [0.018, 0.18, 1.7, 13], "600 K": [0.015, 0.15, 1.4, 11], "900 K": [0.011, 0.11, 1.1, 9.1]}}, "fermi_level_below_the_valence_band_top_eV": {"300 K": [-0.09, -0.03, 0.05, 0.21], "600 K": [-0.25, -0.13, 0.0, 0.17], "900 K": [-0.45, -0.27, -0.09, 0.12]}, "conductivity_mass_in_electron_masses": {"300 K": [1.3, 1.3, 1.4, 1.9], "600 K": [1.6, 1.7, 1.7, 2.3], "900 K": [2.2, 2.3, 2.3, 2.9]}, "seebeck_mass_in_electron_masses": {"300 K": [1.3, 1.3, 1.3, 2.5], "600 K": [1.6, 1.6, 1.7, 2.3], "900 K": [2.0, 2.0, 2.1, 2.4]}, "highest_power_factor_over_relaxation_time_1e10_W_per_m_K2_s": {"300 K": 7.8, "600 K": 18, "900 K": 27}, "doping_at_that_power_factor_per_cm3": {"300 K": 1e+21, "600 K": 1e+21, "900 K": 1e+21}, "seebeck_coefficient_at_that_power_factor_microvolt_per_K": {"300 K": 73, "600 K": 122, "900 K": 168}, "with_a_coefficient_of_at_least_100_microvolt_per_K": {"highest_power_factor_over_relaxation_time_1e10_W_per_m_K2_s": {"300 K": 4.5}, "doping_at_that_power_factor_per_cm3": {"300 K": 2e+20}, "seebeck_coefficient_at_that_power_factor_microvolt_per_K": {"300 K": 101}}, "gap_of_these_bands_eV": 3.84}, "ground_state": {"method": "r²SCAN", "program": "dft", "energy_above_hull_meV_per_atom": 0, "magnetic_order": "none"}, "notes_on_the_results": {"notes": ["The bands are r²SCAN's, corrected by a fit to HSE06's own levels at 40 k-points. Near the edges the fit misses a point that is left out of it by about 4 meV, on average.", "The bands have a gap of 3.84 eV, against a gap of 2.99 eV in r²SCAN with spin–orbit coupling.", "Within 0.3 eV of their top, the valence bands have maxima at the zone-boundary point k = (0, 0.5, 0) (one valley), at a point near k = (0, 0, 0.29) (2 valleys, 0.19 eV lower) and at a point near k = (0.5, 0.19, 0.32) (4 valleys, with one spin, 0.28 eV lower). Here k is in the reciprocal axes of the conventional cell. Valleys with a barrier of under 15 meV between them count as one. Where the coupling parts the spins, a valley that is named for a point may lie beside it.", "The highest power factor is sought among the dopings of 10¹⁷ to 10²¹ per cm³ that give the coefficient the carriers' own sign, and leave the Fermi level within 0.5 eV of the gap. At 300, 600 and 900 K it is still rising at one of those limits. At 300 K its coefficient is under 100 μV/K in size, so the carriers' own conduction of heat would leave a poor thermoelectric."], "on_the_method": {"known_error": "In our only tests with gaps over 1 eV in r²SCAN, on three oxides and TiCoSb, whose gaps reach 2.2 eV, it fell short of all 14 measured coefficients, typically by a third."}}, "run_times": {"this_property": ["r²SCAN+SOC single point with band energies, 7 runs (16 atoms, 48 k-points): from 16 s (bands at 14 k-points) to 62 s (bands at 87 k-points) on 16 vCPUs (AMD EPYC), summing to 3.8 min.", "Gaussian-process model of a hybrid's correction to the bands, 3 runs: 1 to 2 s each on 4 vCPUs (AMD EPYC), summing to 5 s.", "HSE06+SOC single point with band energies, 2 runs (16 atoms, 24 k-points, light settings): 5.0 min (bands at 12 k-points) and 5.8 min (bands at 18 k-points) on 16 vCPUs (AMD EPYC).", "BoltzTraP2, band interpolation and Boltzmann transport (16 atoms, 28 bands, 203 irreducible k-points): 6 s on 4 vCPUs (AMD EPYC).", "BoltzTraP2, band interpolation and search for valleys (16 atoms, 28 bands, 203 irreducible k-points): 2 s on 4 vCPUs (AMD EPYC).", "Together these used 3.9 vCPU-hours."]}}